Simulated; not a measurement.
{"formula": "AgAuAl2Te4", "space_group": "I-42m", "property": "band gap", "method": {"name": "HSE06, without phonons or spin–orbit coupling, but for the values that name the coupling", "program": "dft", "known_error": "In our tests on 80 compounds of Cu or Ag, HSE06 missed the measured gap by 0.35 eV on average, and was usually too narrow."}, "notes": ["The change that spin–orbit coupling makes to the gap is from HSE06 made self-consistent with it."], "structure": {"cell": {"a": 6.105, "c": 12.846}, "sites": [["Ag", "2a", 0, 0, 0], ["Au", "2b", 0, 0, 0.5], ["Al", "4d", 0, 0.5, 0.25], ["Te", "8i", 0.2482, 0.2482, 0.3694]], "relaxed_in": "r²SCAN+rVV10", "starting_structure": "a calculated one from the Alexandria database"}, "values": {"band_gap_eV": 1.16, "gap_type": "direct", "valence_top_at": "Γ", "conduction_bottom_at": "Γ", "least_direct_gap_eV": 1.16, "band_gap_with_spin_orbit_eV": 0.96, "least_direct_gap_with_spin_orbit_eV": 0.96}, "ground_state": {"method": "r²SCAN+rVV10", "program": "dft", "energy_above_hull_meV_per_atom": 53, "band_gap_eV": 0.78, "band_gap_with_spin_orbit_eV": 0.61, "magnetic_order": "none"}, "run_times": {"this_property": ["HSE06 single point with band energies (8 atoms, 75 k-points, bands at 2 k-points): 19 s on 16 vCPUs (AMD EPYC).", "HSE06 single point, 2 runs (8 atoms): 8 s (16 k-points) and 18 s (75 k-points) on 16 vCPUs (AMD EPYC).", "HSE06+SOC single point (8 atoms, 16 k-points): 42 s on 16 vCPUs (AMD EPYC).", "Together these used 23 vCPU-minutes."]}}